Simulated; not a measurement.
{"material": "NbB₂ on AlGaN₂(000-1)", "family": "contacts to nitride semiconductors", "design": {"semiconductor": "AlGaN2", "face": "(000-1)", "contact": "NbB2"}, "name": "NbB₂ on AlGaN₂(000-1)", "semiconductor": "AlGaN2", "semiconductor_face": "(000-1)", "contact": "NbB2", "contact_structure": "AlB₂ type", "contact_space_group": "P6/mmm", "spin": "none, so any magnetic order is left out", "terminating_element": null, "segregated_element": null, "method": "Periodic cells of alternating semiconductor and contact, each with two interfaces and its own orientation of the contact, which takes the strain. The learned potential PET-MAD chose each cell's endings and arrangement. Our DFT code then relaxed all but the semiconductor's middle in r²SCAN (PAW, 480 eV). A barrier joins r²SCAN's Fermi level to the bulk's HSE06 band edges through the electrostatic potential in that middle, with spin–orbit coupling in the valence edge. It is the named face's, and the interface energy is the mean of that face's and the opposite one's. The interface energy is against the bulk semiconductor and the strained contact, whose strain energy is the learned potential's, at the chemical potentials given, which are in the middle of any range that is left free, and against the pure element for any added atoms. That with no reservoir has each cell at the potentials that favour it least, of those that the two crystals allow with the difference between the two mixed elements held as given. A relaxation has settled once its forces are under 0.12 eV/Å and the next step promises under 0.03 eV, or once they are under 0.35 eV/Å and two steps have gained under 0.03 eV.", "check_against_measurements": {"summary": "This method failed its comparison with measurements on such contacts. Against published electron barriers of 13 contacts on GaN and AlN, it was 1.16 eV off (root mean square), though studies of n-type and p-type layers differ by more than that among themselves. Within one study, the difference between two contacts was 1.00 eV off, which is worse than the 0.42 eV of predicting none. AlGaN₂, BN, most compounds and interface energies are unchecked. That comparison came before the search was made to favour stoichiometric faces, and a rerun of most of its cases was still worse than predicting none. The calculated gaps of GaN and AlN are 3.15 and 5.61 eV, against a measured 3.43 (Liu et al., MRS Proceedings) and 6.02 (Physical Review B 82, 075208, 2010). So these values are this method's, and aren't known to be a real contact's.", "properties": {}}, "notes": ["with one cell, the barrier is that of the arrangement found, and another search could give a different one", "across this face the ordered alloy is a stack of pure planes, and each face is tried with only three of its four endings, so which parent compound's layer the contact meets, and a surplus of up to a plane, needn't be a preference", "on this polar face the barrier is rough, as the potential's slope in the semiconductor's middle is followed in a straight line to the face", "every interface is clean and at 0 K; the search lets the outer 3 to 4 Å of each crystal mix, which for a reactive metal can take up most or all of the contact, as that may be only 11 Å thick", "the search is short and can miss the lowest arrangement, and the barriers have no image lowering or band bending", "the k-mesh is shifted to leave out the zone's centre, so states at a band's very edge aren't sampled; a negative barrier means that the Fermi level lies in the band, and its size is rough", "VASP supplied the band edges' small steps from the k-mesh to the true extrema, and the spin–orbit shift", "the two mixed elements' chemical potentials differ as the energies of formation of AlN and GaN do, or as nearly as the contact allows", "in choosing the cells, any more or less N than a stoichiometric face has was priced at whichever end of the semiconductor's range of chemical potentials favours it least", "AlGaN₂ is an ordered crystal, which stands for the alloy with equal parts", "the search could add or remove outer atoms, so the element that meets the contact needn't be the one that usually ends this face"], "caution": "Some of these results are doubtful; see the notes after them.", "electron_barrier_eV": 1.92, "hole_barrier_eV": 2.26, "hse06_band_gap_eV": 4.18, "interface_energy_J_per_m2": 0.27, "interface_energy_with_no_reservoir_J_per_m2": 1.93, "values_are": "means over the cells", "cells_without_a_result": 0, "barrier_standard_error_eV": 0.27, "barrier_standard_error_is": "from the 0.27 eV by which such a contact's cells usually scatter", "chemical_potentials_against_the_elements_eV": {"Al": -2.6, "Ga": -0.65, "N": -0.65, "Nb": -1.13, "B": -0.57}, "cells": [{"contact_face": "(0001)", "contact_strains_percent": [1.4, 1.4], "area_angstrom2": 25.7, "formula": "Al12B24Ga12N27Nb15", "electron_barrier_eV": 1.92, "hole_barrier_eV": 2.26, "interface_energy_J_per_m2": 0.27, "rough_electron_barrier_at_the_opposite_face_eV": 2.71, "k_mesh": [6, 6, 1], "largest_force_eV_per_angstrom": 0.095, "relaxation_settled": true, "thickest_mixed_layer_angstrom": 0.0, "contact_atoms": 39, "contact_atoms_over_3.6_angstrom_from_the_semiconductors": 27, "structure_from_the_learned_potential": {"lattice_angstrom": [[4.718, 2.724, 0.0], [-4.718, 2.724, 0.0], [0.003, -1.814, 36.893]], "species": ["B", "B", "B", "B", "B", "B", "Nb", "Nb", "Nb", "N", "N", "N", "Ga", "Ga", "Ga", "N", "N", "N", "Al", "Al", "Al", "N", "N", "N", "Ga", "Ga", "Ga", "N", "N", "N", "Al", "Al", "Al", "N", "N", "N", "Ga", "Ga", "Ga", "N", "N", "N", "Al", "Al", "Al", "N", "N", "N", "Ga", "Ga", "Ga", "N", "N", "N", "Al", "Al", "Al", "N", "N", "N", "Nb", "Nb", "Nb", "B", "B", "B", "B", "B", "B", "Nb", "Nb", "Nb", "B", "B", "B", "B", "B", "B", "Nb", "Nb", "Nb", "B", "B", "B", "B", "B", "B", "Nb", "Nb", "Nb"], "cartesian_positions_angstrom": [[-0.002, 3.632, -12.704], [3.144, 3.632, -12.704], [-3.147, 3.632, -12.704], [-0.002, 1.814, -12.689], [-1.575, 4.538, -12.689], [1.571, 4.538, -12.689], [-1.573, 2.725, -11.022], [1.572, 2.726, -11.022], [4.718, 2.725, -11.022], [-3.145, 3.63, -9.872], [0.0, 3.63, -9.872], [3.146, 3.63, -9.872], [1.574, 0.907, -7.932], [0.001, 3.631, -7.932], [-1.572, 0.907, -7.932], [1.573, 2.723, -7.28], [0.0, -0.001, -7.28], [-1.572, 2.723, -7.28], [-1.572, 2.724, -5.38], [0.001, -0.0, -5.38], [1.574, 2.724, -5.38], [-3.145, 3.631, -4.812], [-1.573, 0.907, -4.812], [0.0, 3.631, -4.812], [-3.145, 3.632, -2.846], [-1.573, 0.908, -2.846], [0.0, 3.632, -2.846], [-1.573, 2.724, -2.178], [0.0, 0.0, -2.178], [1.573, 2.724, -2.178], [-1.573, 2.724, -0.286], [0.0, 0.0, -0.286], [1.573, 2.724, -0.286], [-3.145, 3.632, 0.286], [-1.573, 0.908, 0.286], [0.0, 3.632, 0.286], [-3.145, 3.632, 2.252], [-1.573, 0.908, 2.252], [0.0, 3.632, 2.252], [-1.573, 2.724, 2.919], [0.0, 0.0, 2.919], [1.573, 2.724, 2.919], [-1.571, 2.725, 4.805], [0.001, 0.0, 4.805], [1.575, 2.724, 4.805], [-3.146, 3.631, 5.393], [-1.572, 0.908, 5.393], [0.001, 3.631, 5.393], [0.001, 3.633, 7.342], [-1.572, 0.91, 7.342], [1.573, 0.908, 7.342], [1.573, 2.724, 8.027], [-1.572, 2.726, 8.027], [-0.001, 0.001, 8.027], [1.575, 2.725, 9.9], [-1.57, 2.725, 9.9], [0.002, 0.001, 9.9], [-3.143, 3.633, 10.472], [-1.57, 0.908, 10.472], [0.002, 3.633, 10.472], [1.574, 0.911, 12.556], [0.001, 3.635, 12.556], [-1.572, 0.911, 12.556], [0.0, 1.818, 14.155], [3.146, 1.818, 14.155], [-3.145, 1.818, 14.155], [0.0, 0.001, 14.159], [1.573, 2.725, 14.159], [-1.572, 2.725, 14.159], [1.574, 0.91, 15.859], [-1.572, 0.91, 15.859], [0.001, 3.634, 15.859], [0.0, 0.001, 17.522], [1.573, 2.725, 17.522], [-1.572, 2.725, 17.522], [-3.145, 1.818, 17.522], [3.146, 1.818, 17.522], [0.0, 1.818, 17.522], [1.574, 0.911, 19.193], [-1.571, 0.911, 19.193], [0.001, 3.635, 19.193], [0.001, 0.002, 20.854], [1.574, 2.726, 20.854], [-1.572, 2.726, 20.854], [-3.145, 1.818, 20.859], [3.146, 1.818, 20.859], [0.001, 1.818, 20.859], [1.574, 0.911, 22.518], [-1.571, 0.911, 22.518], [0.002, 3.635, 22.518]]}, "structure_relaxed_in_r2scan": {"lattice_angstrom": [[4.718, 2.724, 0.0], [-4.718, 2.724, 0.0], [-0.001, -1.818, 36.71]], "species": ["B", "B", "B", "B", "B", "B", "Nb", "Nb", "Nb", "N", "N", "N", "Ga", "Ga", "Ga", "N", "N", "N", "Al", "Al", "Al", "N", "N", "N", "Ga", "Ga", "Ga", "N", "N", "N", "Al", "Al", "Al", "N", "N", "N", "Ga", "Ga", "Ga", "N", "N", "N", "Al", "Al", "Al", "N", "N", "N", "Ga", "Ga", "Ga", "N", "N", "N", "Al", "Al", "Al", "N", "N", "N", "Nb", "Nb", "Nb", "B", "B", "B", "B", "B", "B", "Nb", "Nb", "Nb", "B", "B", "B", "B", "B", "B", "Nb", "Nb", "Nb", "B", "B", "B", "B", "B", "B", "Nb", "Nb", "Nb"], "cartesian_positions_angstrom": [[-0.0, 3.63, -12.674], [3.145, 3.63, -12.674], [-3.146, 3.63, -12.674], [-0.0, 1.814, -12.648], [-1.573, 4.538, -12.648], [1.572, 4.538, -12.648], [-1.573, 2.717, -11.037], [1.572, 2.717, -11.037], [4.718, 2.717, -11.037], [-3.146, 3.632, -9.871], [-0.0, 3.632, -9.871], [3.145, 3.632, -9.871], [1.572, 0.908, -7.939], [-0.0, 3.632, -7.939], [-1.573, 0.908, -7.939], [1.572, 2.724, -7.273], [-0.0, 0.0, -7.273], [-1.573, 2.724, -7.273], [-1.573, 2.724, -5.384], [-0.0, 0.0, -5.384], [1.573, 2.724, -5.384], [-3.146, 3.632, -4.801], [-1.573, 0.908, -4.801], [-0.0, 3.632, -4.801], [-3.145, 3.632, -2.846], [-1.573, 0.908, -2.846], [0.0, 3.632, -2.846], [-1.573, 2.724, -2.178], [0.0, 0.0, -2.178], [1.573, 2.724, -2.178], [-1.573, 2.724, -0.286], [0.0, 0.0, -0.286], [1.573, 2.724, -0.286], [-3.145, 3.632, 0.286], [-1.573, 0.908, 0.286], [0.0, 3.632, 0.286], [-3.145, 3.632, 2.252], [-1.573, 0.908, 2.252], [0.0, 3.632, 2.252], [-1.573, 2.724, 2.919], [0.0, 0.0, 2.919], [1.573, 2.724, 2.919], [-1.573, 2.724, 4.813], [-0.0, 0.0, 4.813], [1.572, 2.724, 4.813], [-3.146, 3.632, 5.391], [-1.573, 0.908, 5.391], [-0.0, 3.632, 5.391], [-0.001, 3.633, 7.354], [-1.574, 0.909, 7.354], [1.572, 0.909, 7.354], [1.572, 2.725, 8.019], [-1.574, 2.725, 8.019], [-0.001, 0.001, 8.019], [1.571, 2.726, 9.916], [-1.574, 2.726, 9.916], [-0.001, 0.002, 9.916], [-3.147, 3.634, 10.47], [-1.574, 0.91, 10.47], [-0.001, 3.634, 10.47], [1.571, 0.906, 12.585], [-0.002, 3.63, 12.585], [-1.574, 0.906, 12.585], [-0.002, 1.815, 14.14], [3.144, 1.815, 14.14], [-3.147, 1.815, 14.14], [-0.002, 0.0, 14.146], [1.571, 2.724, 14.146], [-1.574, 2.724, 14.146], [1.571, 0.908, 15.843], [-1.574, 0.908, 15.843], [-0.002, 3.632, 15.843], [-0.002, -0.002, 17.462], [1.571, 2.722, 17.462], [-1.574, 2.722, 17.462], [-3.147, 1.818, 17.456], [3.144, 1.818, 17.456], [-0.002, 1.818, 17.456], [1.571, 0.911, 19.113], [-1.574, 0.911, 19.113], [-0.002, 3.635, 19.113], [-0.002, -0.003, 20.744], [1.571, 2.721, 20.744], [-1.574, 2.721, 20.744], [-3.147, 1.817, 20.769], [3.144, 1.817, 20.769], [-0.002, 1.817, 20.769], [1.571, 0.909, 22.39], [-1.574, 0.909, 22.39], [-0.002, 3.633, 22.39]]}}], "notes_on_the_results": {"notes": ["in cell 1 the two interfaces together hold much more N than the semiconductor's formula gives, as the search could add and remove atoms; a real contact with less N to draw on could have another barrier", "the search could add or remove atoms at the chemical potentials given, as if from a reservoir, and the interface energy includes what that gained; had the two crystals been their only source, with pure elements left over or the alloy's proportions shifted, the same cells would give 1.93 J/m², or less if those elements reacted in turn"]}, "run_times": ["structure search with the learned potential PET-MAD, 2 runs (90 to 207 atoms): 553 to 998 s each on 16 vCPUs (AMD EPYC).", "r²SCAN relaxation in our DFT code (90 atoms): 156 s on 16 vCPUs (AMD EPYC).", "r²SCAN single point in our DFT code (90 atoms): 203 s on 16 vCPUs (AMD EPYC)."]}